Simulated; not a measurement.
{"material": "ZrH on 3C-SiC(110)", "family": "contacts to silicon carbide", "design": {"semiconductor": "3C-SiC", "face": "(110)", "contact": "ZrH"}, "name": "ZrH on 3C-SiC(110)", "semiconductor": "3C-SiC", "semiconductor_face": "(110)", "contact": "ZrH", "contact_structure": "relaxed from COD 1540981", "contact_space_group": "P4_2/mmc", "spin": "none, so any magnetic order is left out", "terminating_element": null, "segregated_element": null, "method": "Periodic cells of alternating semiconductor and contact, each with two interfaces and its own orientation of the contact, which takes the strain. The learned potential PET-MAD chose each cell's endings and arrangement. Our DFT code then relaxed all but the semiconductor's middle in r²SCAN (PAW, 480 eV). A barrier joins r²SCAN's Fermi level to the bulk's HSE06 band edges through the electrostatic potential in that middle, with spin–orbit coupling in the valence edge. It and the interface energy are means of the cell's two interfaces. The interface energy is against the bulk semiconductor and the strained contact, whose strain energy is the learned potential's, at the chemical potentials given, which are in the middle of any range that is left free, and against the pure element for any added atoms. That with no reservoir has each cell at the potentials that favour it least, of those that the two crystals allow. A relaxation has settled once its forces are under 0.12 eV/Å and the next step promises under 0.03 eV, or once they are under 0.35 eV/Å and two steps have gained under 0.03 eV.", "check_against_measurements": {"summary": "This method failed its comparison with measurements on such contacts. Against 8 published barriers of cleanly laid or reacted contacts on bare 6H-SiC, it was 0.39 eV off (root mean square), and 0.18 eV too high on average. Seven more, on oxygen-covered 3C-SiC, were 0.71 eV too low. Over all 15, the difference between two contacts was 0.51 eV off, which is worse than the 0.41 eV of predicting none, and had the right sign in only 12 of 23 pairs that differ by 0.2 eV or more. Most compounds, and interface energies, are unchecked. The calculated gaps are 0.11 to 0.14 eV under the measured ones in Hara's thesis (Kyoto University). So these values are this method's, and aren't known to be a real contact's.", "properties": {}}, "notes": ["with one cell, the barrier is that of the arrangement found, and another search could give a different one", "every interface is clean and at 0 K; the search lets the outer 3 to 4 Å of each crystal mix, which for a reactive metal can take up most or all of the contact, as that may be only 11 Å thick", "the search is short and can miss the lowest arrangement, and the barriers have no image lowering or band bending", "the k-mesh is shifted to leave out the zone's centre, so states at a band's very edge aren't sampled; a negative barrier means that the Fermi level lies in the band, and its size is rough", "VASP supplied the band edges' small steps from the k-mesh to the true extrema, and the spin–orbit shift"], "electron_barrier_eV": 0.66, "hole_barrier_eV": 1.56, "hse06_band_gap_eV": 2.22, "interface_energy_J_per_m2": 1.7, "interface_energy_with_no_reservoir_J_per_m2": 2.04, "values_are": "means over the cells", "cells_without_a_result": 0, "barrier_standard_error_eV": 0.27, "barrier_standard_error_is": "from the 0.27 eV by which such a contact's cells usually scatter", "chemical_potentials_against_the_elements_eV": {"Si": -0.36, "C": -0.36, "Zr": -0.49, "H": -0.49}, "cells": [{"contact_face": "(001)", "contact_strains_percent": [5.9, -0.1], "area_angstrom2": 67.0, "formula": "C66H31Si65Zr36", "electron_barrier_eV": 0.66, "hole_barrier_eV": 1.56, "interface_energy_J_per_m2": 1.7, "k_mesh": [4, 4, 1], "largest_force_eV_per_angstrom": 0.139, "relaxation_settled": true, "thickest_mixed_layer_angstrom": 0.0, "contact_atoms": 67, "contact_atoms_over_3.6_angstrom_from_the_semiconductors": 42, "structure_from_the_learned_potential": {"lattice_angstrom": [[-6.157, 4.354, 0.0], [-3.079, -8.707, 0.0], [-0.545, 2.985, 34.606]], "species": ["Zr", "Zr", "Zr", "Zr", "Zr", "Zr", "H", "H", "H", "H", "H", "H", "H", "Zr", "Zr", "Zr", "Zr", "Zr", "Zr", "C", "C", "C", "Si", "C", "Si", "Si", "Si", "C", "Si", "Si", "Si", "Si", "Si", "C", "C", "C", "Si", "C", "C", "C", "C", "C", "C", "Si", "C", "Si", "Si", "Si", "Si", "Si", "C", "Si", "C", "Si", "C", "Si", "C", "Si", "C", "Si", "C", "Si", "C", "Si", "C", "Si", "C", "Si", "C", "Si", "C", "Si", "C", "Si", "C", "Si", "C", "Si", "C", "Si", "C", "Si", "C", "Si", "C", "Si", "C", "Si", "C", "Si", "C", "Si", "C", "Si", "C", "Si", "C", "Si", "C", "Si", "C", "Si", "C", "Si", "C", "Si", "C", "Si", "C", "Si", "C", "Si", "C", "Si", "C", "Si", "C", "Si", "C", "Si", "C", "Si", "C", "Si", "C", "Si", "C", "Si", "C", "C", "Si", "C", "C", "Si", "C", "Si", "Si", "C", "Si", "Si", "Si", "C", "Si", "C", "Si", "Si", "C", "C", "C", "Zr", "C", "Zr", "Zr", "Zr", "Zr", "Zr", "H", "H", "H", "H", "H", "H", "Zr", "Zr", "Zr", "Zr", "Zr", "Zr", "H", "H", "H", "H", "H", "H", "Zr", "Zr", "Zr", "Zr", "Zr", "Zr", "H", "H", "H", "H", "H", "H", "Zr", "Zr", "Zr", "Zr", "Zr", "Zr", "H", "H", "H", "H", "H", "H"], "cartesian_positions_angstrom": [[-1.561, -1.506, -14.495], [-4.609, -2.96, -14.497], [-3.006, -5.875, -14.485], [-6.107, -0.05, -14.476], [-7.721, -4.378, -14.456], [-3.108, 1.448, -14.427], [-4.473, -6.583, -13.332], [-6.19, 3.552, -13.238], [-7.606, -0.89, -13.244], [-6.095, -3.716, -13.221], [-3.105, -2.218, -13.193], [-4.688, 0.74, -13.166], [-3.029, 1.986, -12.377], [-1.95, -3.595, -12.165], [-1.21, 0.473, -12.159], [-4.947, -4.999, -12.071], [-4.272, -0.923, -12.044], [-7.027, -2.42, -11.93], [-5.009, 2.442, -11.904], [-4.678, -3.246, -10.132], [-4.623, 1.028, -10.108], [-4.558, -7.552, -10.031], [-6.196, -0.031, -10.036], [-1.551, -3.266, -10.018], [-3.004, 0.076, -9.948], [-3.13, -4.321, -9.933], [-9.143, -4.294, -9.926], [-7.68, -3.184, -9.922], [-6.244, -4.318, -9.897], [-4.63, -2.178, -8.55], [-4.618, 2.118, -8.524], [-1.535, -2.194, -8.503], [-4.607, -6.528, -8.487], [-3.064, -1.105, -8.477], [-6.142, 3.23, -8.465], [-6.16, -1.083, -8.463], [-7.699, -2.14, -8.435], [-6.171, -5.482, -8.438], [-3.092, -5.431, -8.432], [-4.627, -3.253, -6.964], [-4.612, 1.076, -6.947], [-4.613, -7.629, -6.944], [-1.536, -3.262, -6.934], [-3.074, -0.014, -6.93], [-7.701, -3.26, -6.914], [-6.154, 0.003, -6.928], [-9.228, -4.363, -6.923], [-6.165, -4.353, -6.917], [-3.086, -4.333, -6.912], [-4.622, -2.175, -5.4], [-6.155, -5.445, -5.387], [-4.614, 2.172, -5.398], [-6.159, -1.086, -5.388], [-1.537, -2.179, -5.39], [-3.082, -5.438, -5.386], [-4.617, -6.535, -5.395], [-3.078, -1.092, -5.389], [-7.699, -2.173, -5.38], [-6.154, 3.26, -5.387], [-3.079, 0.0, -3.848], [-4.618, -3.265, -3.848], [-6.157, -4.354, -3.848], [-4.618, 1.088, -3.848], [0.0, 0.0, -3.848], [-1.539, -3.265, -3.848], [-3.079, -4.354, -3.848], [-1.539, 1.088, -3.848], [-6.157, 0.0, -3.848], [-7.696, -3.265, -3.848], [-4.618, -6.531, -2.309], [-3.079, -1.088, -2.309], [-4.618, -2.177, -2.309], [-6.157, -5.442, -2.309], [-7.696, -2.177, -2.309], [-6.157, 3.265, -2.309], [-1.539, -2.177, -2.309], [-3.079, -5.442, -2.309], [-4.618, 2.177, -2.309], [-6.157, -1.088, -2.309], [-3.079, -4.354, -0.77], [-1.539, 1.088, -0.77], [-3.079, 0.0, -0.77], [-4.618, -3.265, -0.77], [-6.157, 0.0, -0.77], [-7.696, -3.265, -0.77], [0.0, 0.0, -0.77], [-1.539, -3.265, -0.77], [-6.157, -4.354, -0.77], [-4.618, 1.088, -0.77], [-1.539, -2.177, 0.77], [-3.079, -5.442, 0.77], [-4.618, -6.531, 0.77], [-3.079, -1.088, 0.77], [-4.618, 2.177, 0.77], [-6.157, -1.088, 0.77], [-7.696, -2.177, 0.77], [-6.157, 3.265, 0.77], [-4.618, -2.177, 0.77], [-6.157, -5.442, 0.77], [0.0, 0.0, 2.309], [-1.539, -3.265, 2.309], [-3.079, -4.354, 2.309], [-1.539, 1.088, 2.309], [-6.157, -4.354, 2.309], [-4.618, 1.088, 2.309], [-6.157, 0.0, 2.309], [-7.696, -3.265, 2.309], [-3.079, 0.0, 2.309], [-4.618, -3.265, 2.309], [-7.696, -2.177, 3.848], [-6.157, 3.265, 3.848], [-1.539, -2.177, 3.848], [-3.079, -5.442, 3.848], [-4.618, -2.177, 3.848], [-6.157, -5.442, 3.848], [-4.618, 2.177, 3.848], [-6.157, -1.088, 3.848], [-4.618, -6.531, 3.848], [-3.079, -1.088, 3.848], [-6.158, 0.008, 5.379], [-7.696, -3.274, 5.406], [0.001, -0.01, 5.4], [-1.537, -3.251, 5.409], [-3.081, 0.003, 5.394], [-4.616, -3.263, 5.381], [-6.161, -4.352, 5.373], [-4.62, 1.095, 5.416], [-3.072, -4.347, 5.369], [-1.541, 1.076, 5.369], [-3.072, -5.497, 6.862], [-4.63, -6.542, 6.893], [-6.159, -1.097, 6.897], [-6.166, -5.458, 6.895], [-4.613, -2.17, 6.925], [-3.079, -1.091, 6.954], [-1.549, -2.178, 6.981], [-7.675, -2.199, 6.969], [-6.156, 3.269, 6.982], [-4.627, 2.165, 7.004], [-3.097, -4.386, 8.328], [-6.078, -4.308, 8.359], [-4.571, -3.277, 8.385], [-6.228, 0.028, 8.388], [-4.643, -7.572, 8.394], [-3.065, -8.57, 8.474], [-3.05, -0.005, 8.496], [-1.612, -3.267, 8.535], [-4.642, 1.058, 8.541], [-7.64, -3.182, 8.58], [-0.811, -1.814, 10.334], [-2.8, -0.693, 10.316], [-7.844, -1.187, 10.394], [-3.785, -2.782, 10.418], [-5.016, -7.178, 10.527], [-7.328, -4.402, 10.602], [-4.892, 0.162, 10.686], [-5.749, -1.698, 10.855], [-6.901, 0.566, 11.04], [-3.435, -6.375, 11.541], [-5.309, -3.67, 11.564], [-6.016, -5.731, 11.658], [-5.584, 3.384, 11.766], [-2.777, -0.698, 12.771], [-4.346, -4.996, 12.829], [-5.964, -2.175, 12.833], [-2.871, -7.908, 12.872], [-1.328, -3.585, 12.931], [-4.395, 2.209, 12.972], [-3.554, 0.704, 14.077], [-2.128, -2.118, 14.104], [-6.684, -0.715, 14.086], [-5.196, -3.602, 14.091], [-3.598, -6.437, 14.09], [-8.298, -5.018, 14.132], [-5.145, -7.212, 15.275], [-0.588, -1.419, 15.299], [-5.13, 0.018, 15.249], [-3.65, -2.882, 15.278], [-2.066, -5.753, 15.295], [-6.731, -4.321, 15.301], [-3.607, 0.761, 16.46], [-2.113, -2.167, 16.478], [-6.667, -0.692, 16.474], [-5.181, -3.604, 16.485], [-3.618, -6.477, 16.483], [-8.269, -5.042, 16.483], [-4.404, 2.21, 17.694], [-2.824, -0.685, 17.699], [-1.314, -3.612, 17.702], [-5.911, -2.137, 17.722], [-4.417, -5.045, 17.725], [-2.834, -7.926, 17.716], [-3.628, 0.757, 18.917], [-2.033, -2.136, 18.925], [-6.708, -0.702, 18.946], [-5.162, -3.589, 18.96], [-3.627, -6.493, 18.951], [-8.211, -5.025, 18.944]]}, "structure_relaxed_in_r2scan": {"lattice_angstrom": [[-6.157, 4.354, 0.0], [-3.079, -8.707, 0.0], [-0.586, 2.947, 34.544]], "species": ["Zr", "Zr", "Zr", "Zr", "Zr", "Zr", "H", "H", "H", "H", "H", "H", "H", "Zr", "Zr", "Zr", "Zr", "Zr", "Zr", "C", "C", "C", "Si", "C", "Si", "Si", "Si", "C", "Si", "Si", "Si", "Si", "Si", "C", "C", "C", "Si", "C", "C", "C", "C", "C", "C", "Si", "C", "Si", "Si", "Si", "Si", "Si", "C", "Si", "C", "Si", "C", "Si", "C", "Si", "C", "Si", "C", "Si", "C", "Si", "C", "Si", "C", "Si", "C", "Si", "C", "Si", "C", "Si", "C", "Si", "C", "Si", "C", "Si", "C", "Si", "C", "Si", "C", "Si", "C", "Si", "C", "Si", "C", "Si", "C", "Si", "C", "Si", "C", "Si", "C", "Si", "C", "Si", "C", "Si", "C", "Si", "C", "Si", "C", "Si", "C", "Si", "C", "Si", "C", "Si", "C", "Si", "C", "Si", "C", "Si", "C", "Si", "C", "Si", "C", "Si", "C", "C", "Si", "C", "C", "Si", "C", "Si", "Si", "C", "Si", "Si", "Si", "C", "Si", "C", "Si", "Si", "C", "C", "C", "Zr", "C", "Zr", "Zr", "Zr", "Zr", "Zr", "H", "H", "H", "H", "H", "H", "Zr", "Zr", "Zr", "Zr", "Zr", "Zr", "H", "H", "H", "H", "H", "H", "Zr", "Zr", "Zr", "Zr", "Zr", "Zr", "H", "H", "H", "H", "H", "H", "Zr", "Zr", "Zr", "Zr", "Zr", "Zr", "H", "H", "H", "H", "H", "H"], "cartesian_positions_angstrom": [[-1.556, -1.466, -14.487], [-4.616, -2.943, -14.456], [-2.966, -5.856, -14.452], [-6.095, 0.001, -14.492], [-7.675, -4.36, -14.419], [-3.067, 1.515, -14.416], [-4.441, -6.565, -13.337], [-6.16, 3.605, -13.292], [-7.578, -0.824, -13.234], [-6.03, -3.756, -13.16], [-3.147, -2.13, -13.203], [-4.666, 0.801, -13.239], [-3.016, 1.976, -12.344], [-1.939, -3.506, -12.154], [-1.256, 0.438, -12.172], [-4.802, -5.102, -11.957], [-4.37, -0.8, -12.018], [-7.07, -2.422, -11.937], [-5.048, 2.447, -11.969], [-4.676, -3.273, -10.088], [-4.632, 1.009, -10.148], [-4.553, -7.508, -10.065], [-6.211, -0.038, -10.019], [-1.535, -3.247, -10.006], [-2.995, 0.084, -9.958], [-3.106, -4.301, -9.908], [-9.146, -4.294, -9.956], [-7.685, -3.181, -9.921], [-6.252, -4.315, -9.898], [-4.631, -2.175, -8.536], [-4.616, 2.122, -8.534], [-1.535, -2.174, -8.492], [-4.603, -6.521, -8.488], [-3.068, -1.09, -8.484], [-6.142, 3.239, -8.473], [-6.16, -1.085, -8.451], [-7.695, -2.143, -8.424], [-6.169, -5.48, -8.441], [-3.083, -5.426, -8.424], [-4.626, -3.254, -6.953], [-4.614, 1.076, -6.953], [-4.605, -7.626, -6.946], [-1.531, -3.253, -6.928], [-3.07, -0.005, -6.936], [-7.7, -3.259, -6.904], [-6.154, 0.003, -6.925], [-9.223, -4.365, -6.927], [-6.166, -4.354, -6.915], [-3.079, -4.326, -6.909], [-4.619, -2.171, -5.396], [-6.152, -5.448, -5.383], [-4.614, 2.172, -5.402], [-6.156, -1.084, -5.385], [-1.538, -2.172, -5.387], [-3.08, -5.435, -5.386], [-4.613, -6.535, -5.395], [-3.077, -1.084, -5.392], [-7.696, -2.169, -5.375], [-6.152, 3.262, -5.387], [-3.079, 0.0, -3.848], [-4.618, -3.265, -3.848], [-6.157, -4.354, -3.848], [-4.618, 1.088, -3.848], [0.0, 0.0, -3.848], [-1.539, -3.265, -3.848], [-3.079, -4.354, -3.848], [-1.539, 1.088, -3.848], [-6.157, 0.0, -3.848], [-7.696, -3.265, -3.848], [-4.618, -6.531, -2.309], [-3.079, -1.088, -2.309], [-4.618, -2.177, -2.309], [-6.157, -5.442, -2.309], [-7.696, -2.177, -2.309], [-6.157, 3.265, -2.309], [-1.539, -2.177, -2.309], [-3.079, -5.442, -2.309], [-4.618, 2.177, -2.309], [-6.157, -1.088, -2.309], [-3.079, -4.354, -0.77], [-1.539, 1.088, -0.77], [-3.079, 0.0, -0.77], [-4.618, -3.265, -0.77], [-6.157, 0.0, -0.77], [-7.696, -3.265, -0.77], [0.0, 0.0, -0.77], [-1.539, -3.265, -0.77], [-6.157, -4.354, -0.77], [-4.618, 1.088, -0.77], [-1.539, -2.177, 0.77], [-3.079, -5.442, 0.77], [-4.618, -6.531, 0.77], [-3.079, -1.088, 0.77], [-4.618, 2.177, 0.77], [-6.157, -1.088, 0.77], [-7.696, -2.177, 0.77], [-6.157, 3.265, 0.77], [-4.618, -2.177, 0.77], [-6.157, -5.442, 0.77], [0.0, 0.0, 2.309], [-1.539, -3.265, 2.309], [-3.079, -4.354, 2.309], [-1.539, 1.088, 2.309], [-6.157, -4.354, 2.309], [-4.618, 1.088, 2.309], [-6.157, 0.0, 2.309], [-7.696, -3.265, 2.309], [-3.079, 0.0, 2.309], [-4.618, -3.265, 2.309], [-7.696, -2.177, 3.848], [-6.157, 3.265, 3.848], [-1.539, -2.177, 3.848], [-3.079, -5.442, 3.848], [-4.618, -2.177, 3.848], [-6.157, -5.442, 3.848], [-4.618, 2.177, 3.848], [-6.157, -1.088, 3.848], [-4.618, -6.531, 3.848], [-3.079, -1.088, 3.848], [-6.161, 0.008, 5.38], [-7.696, -3.273, 5.403], [0.003, -0.008, 5.399], [-1.541, -3.251, 5.405], [-3.083, 0.011, 5.391], [-4.617, -3.267, 5.378], [-6.163, -4.354, 5.374], [-4.624, 1.097, 5.415], [-3.072, -4.349, 5.37], [-1.538, 1.08, 5.373], [-3.065, -5.492, 6.868], [-4.624, -6.536, 6.904], [-6.165, -1.1, 6.895], [-6.163, -5.456, 6.898], [-4.616, -2.165, 6.914], [-3.088, -1.081, 6.944], [-1.552, -2.156, 6.963], [-7.676, -2.206, 6.967], [-6.154, 3.276, 6.973], [-4.629, 2.172, 7.002], [-3.088, -4.381, 8.338], [-6.064, -4.315, 8.365], [-4.567, -3.278, 8.373], [-6.228, 0.022, 8.389], [-4.644, -7.581, 8.401], [-3.071, -8.591, 8.499], [-3.062, 0.006, 8.476], [-1.599, -3.236, 8.51], [-4.655, 1.06, 8.549], [-7.638, -3.189, 8.599], [-0.813, -1.858, 10.323], [-2.821, -0.719, 10.29], [-7.822, -1.278, 10.373], [-3.808, -2.772, 10.39], [-5.051, -7.194, 10.537], [-7.339, -4.407, 10.589], [-4.915, 0.143, 10.724], [-5.699, -1.753, 10.798], [-6.94, 0.499, 10.972], [-3.492, -6.355, 11.574], [-5.297, -3.66, 11.578], [-6.012, -5.717, 11.642], [-5.598, 3.432, 11.771], [-2.753, -0.745, 12.719], [-4.363, -4.964, 12.847], [-5.977, -2.157, 12.784], [-2.88, -7.863, 12.864], [-1.343, -3.654, 12.874], [-4.456, 2.206, 12.95], [-3.568, 0.704, 14.054], [-2.096, -2.154, 14.105], [-6.7, -0.739, 14.114], [-5.193, -3.571, 14.1], [-3.63, -6.427, 14.111], [-8.302, -4.99, 14.126], [-5.169, -7.229, 15.252], [-0.576, -1.416, 15.285], [-5.128, 0.01, 15.208], [-3.64, -2.87, 15.288], [-2.086, -5.758, 15.313], [-6.722, -4.31, 15.286], [-3.62, 0.743, 16.438], [-2.104, -2.145, 16.458], [-6.669, -0.688, 16.434], [-5.177, -3.598, 16.453], [-3.649, -6.481, 16.456], [-8.263, -5.034, 16.449], [-4.429, 2.197, 17.65], [-2.842, -0.687, 17.692], [-1.325, -3.614, 17.654], [-5.924, -2.138, 17.669], [-4.441, -5.051, 17.698], [-2.828, -7.909, 17.671], [-3.681, 0.75, 18.893], [-2.056, -2.153, 18.884], [-6.726, -0.712, 18.906], [-5.159, -3.575, 18.923], [-3.638, -6.489, 18.91], [-8.219, -5.024, 18.892]]}}], "notes_on_the_results": {"notes": ["the search could add or remove atoms at the chemical potentials given, as if from a reservoir, and the interface energy includes what that gained; had the two crystals been their only source, with pure elements left over, the same cells would give 2.04 J/m², or less if those elements reacted in turn"]}, "run_times": ["structure search with the learned potential PET-MAD (198 atoms): 966 s on 16 vCPUs (AMD EPYC).", "r²SCAN relaxation in our DFT code (198 atoms): 207 s on 16 vCPUs (AMD EPYC).", "r²SCAN single point in our DFT code (198 atoms): 455 s on 16 vCPUs (AMD EPYC)."]}